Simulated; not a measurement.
{"formula": "V11CrB8", "space_group": "P2/m", "property": "electric field gradients and quadrupole couplings", "method": {"name": "r²SCAN", "program": "dft", "known_error": "In our tests on 74 crystals, 83 quadrupole couplings of various elements lay typically 10% from the measured ones, and within 25% four times in five, though small ones can be far off."}, "notes": ["The gradients are for atoms at rest. Vzz is the tensor's principal value of largest size. A coupling is the size of eQVzz/h, for the isotope's tabulated quadrupole moment Q (Stone, IAEA, INDC(NDS)-0833, 2021). A site's number counts its element's sites in the structure's order.", "The remaining notes are on the crystal's structure and ground state.", "r²SCAN puts the magnetic metals Cr, Fe and Co too low in energy beside many of their compounds, so one that has been made can seem unstable, most of all where that element is among its competing phases."], "caution": "Some of these results are doubtful; see the notes after them.", "structure": {"cell": {"a": 5.681, "b": 2.999, "c": 11.361, "beta": 89.99}, "sites": [["V", "1a", 0, 0, 0], ["V", "2m", 0.5, 0, 0.2506], ["V", "2n", 0.1765, 0.5, 0.3413], ["V", "2n", 0.1788, 0.5, 0.8382], ["V", "2n", 0.3196, 0.5, 0.588], ["V", "2n", 0.3213, 0.5, 0.0895], ["Cr", "1c", 0, 0, 0.5], ["B", "2m", 0.1111, 0, 0.1954], ["B", "2m", 0.1109, 0, 0.6928], ["B", "2m", 0.3878, 0, 0.4446], ["B", "2m", 0.389, 0, 0.9443]], "relaxed_in": "r²SCAN", "starting_structure": "a guess, made by putting other elements into another crystal's structure, and relaxing or resizing it with learned potentials"}, "values": {"sites": {"V1": {"Vzz_1e21_V_per_m2": 0.77, "asymmetry": 0.72, "isotope": "51V", "quadrupole_coupling_size_MHz": 0.968, "highest_NQR_line_MHz": 0.196}, "V2": {"Vzz_1e21_V_per_m2": 1.05, "asymmetry": 0.03, "isotope": "51V", "quadrupole_coupling_size_MHz": 1.32, "highest_NQR_line_MHz": 0.282}, "V3": {"Vzz_1e21_V_per_m2": -0.95, "asymmetry": 0.58, "isotope": "51V", "quadrupole_coupling_size_MHz": 1.19, "highest_NQR_line_MHz": 0.247}, "V4": {"Vzz_1e21_V_per_m2": -0.99, "asymmetry": 0.09, "isotope": "51V", "quadrupole_coupling_size_MHz": 1.24, "highest_NQR_line_MHz": 0.265}, "V5": {"Vzz_1e21_V_per_m2": -1.05, "asymmetry": 0.34, "isotope": "51V", "quadrupole_coupling_size_MHz": 1.32, "highest_NQR_line_MHz": 0.28}, "V6": {"Vzz_1e21_V_per_m2": -1.01, "asymmetry": 0.03, "isotope": "51V", "quadrupole_coupling_size_MHz": 1.27, "highest_NQR_line_MHz": 0.271}, "Cr": {"Vzz_1e21_V_per_m2": 1.5, "asymmetry": 0.43, "isotope": "53Cr", "quadrupole_coupling_size_MHz": 5.46, "highest_NQR_line_MHz": 2.81}, "B1": {"Vzz_1e21_V_per_m2": 0.27, "asymmetry": 0.55, "Vzz_axis": "along b", "isotope": "11B", "quadrupole_coupling_size_MHz": 0.268, "highest_NQR_line_MHz": 0.14}, "B2": {"Vzz_1e21_V_per_m2": 0.2, "asymmetry": 0.68, "Vzz_axis": "along b", "isotope": "11B", "quadrupole_coupling_size_MHz": 0.198, "highest_NQR_line_MHz": 0.107}, "B3": {"Vzz_1e21_V_per_m2": 0.22, "asymmetry": 0.83, "Vzz_axis": "along b", "isotope": "11B", "quadrupole_coupling_size_MHz": 0.212, "highest_NQR_line_MHz": 0.118}, "B4": {"Vzz_1e21_V_per_m2": 0.26, "asymmetry": 0.5, "Vzz_axis": "along b", "isotope": "11B", "quadrupole_coupling_size_MHz": 0.251, "highest_NQR_line_MHz": 0.131}}}, "ground_state": {"method": "r²SCAN", "program": "dft", "energy_above_hull_meV_per_atom": 3, "magnetic_order": "none"}, "notes_on_the_results": {"notes": ["By Löwdin's projections, B1's p orbital along the axis of Vzz holds 0.92 electrons, and the two across it 0.95 each on average; B3's p orbital along the axis of Vzz holds 0.92 electrons, and the two across it 0.94 each on average; B4's p orbital along the axis of Vzz holds 0.92 electrons, and the two across it 0.95 each on average. These counts move charge from anions to cations, so they compare only between sites with like neighbours, and to about 0.03 electron. In our tests an imbalance of under 0.2 electron followed the gradient poorly.", "At V1, V2, V3, V4, V5, V6 and Cr, a coarser mesh of k-points may change the gradient by up to a quarter, or by 0.04 × 10²¹ V/m² where it is small.", "Where the asymmetry is near 1, Vzz's sign and axis say little."]}, "run_times": {"this_property": ["r²SCAN single point with electric field gradients, 2 runs (20 atoms): 20 s (432 k-points) and 33 s (960 k-points) on 16 vCPUs (AMD EPYC).", "r²SCAN single point (20 atoms, 432 k-points): 23 s on 16 vCPUs (AMD EPYC).", "Together these used 20 vCPU-minutes."]}}